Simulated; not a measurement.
{"step": "Ru(CH3)Cp(CO)2* → Ru(CH3)(CO)2* + (Cp)*", "covered_by": "CH3*, 10 in the cell, or 6.3 a nm²", "abbreviations": {"Cp": "cyclopentadienyl, C5H5"}, "face": "Ru(0001)", "about": "Part of a network of reactions for the thermal atomic layer deposition of Ru on itself. The slab was cut from the crystal at rev-vdW-DF2's lattice (a = 2.711, c = 4.276 Å), and is 6.4 Å thick, with its lowest 50% of atoms held. In rev-vdW-DF2's tests of this slab with Cl, CO and an adatom, a finer k-mesh than the energies' moved an energy of adsorption by up to 0.01 eV (0.5%), a wider cell (where the site was the same) by 0.01 eV (0.6%), and more held layers by 0.07 eV (3.3%), where the percentages are of those energies' mean size.", "method": "Plane-wave PAW DFT in our DFT code. rev-vdW-DF2 made the structures and vibrations, from starts that learned potentials proposed, and r²SCAN+rVV10, optB88-vdW and RPBE are single points on those structures. optB88-vdW is close kin to rev-vdW-DF2, so their agreement shows little. RPBE has no dispersion, so it binds large fragments too weakly, to the slab and to each other. A star marks what is adsorbed. Energies are electronic, with no zero-point energy unless they say so. PET-MAD ran with D3 dispersion. The slab is Ru100, with its lowest 50 atoms held, in a cell of 1.59 nm² by 25 Å, with a dipole correction. Its k-mesh is 2×2 shifted for structures and 3×3 shifted for energies, which are extrapolated from a Gaussian smearing of 0.2 eV. Each energy had a search for lower electronic states. rev-vdW-DF2's also tested for a magnet, and the other methods have spin only where it found one. In a bond or a structure the slab's atoms are marked (s) and the layer's (l), and z is from the slab's highest atom under the layer alone. Atoms count as bonded within 1.22 times the sum of their covalent radii plus 0.1 Å, and hollows of different stacking aren't told apart. Wavenumbers are with the slab held still, so by the reduced mass the stretch of a bond to one of its atoms is too low, by up to about half where that atom is much the lighter. The layer is held still too, so the stretch of a heavy atom's bond to one of its light atoms can be several times too low. The layer's copies are spectators, and whatever the equation names is added to them. Every structure has that same count, which stay whole on the slab but are arranged anew, and its energy is taken against the layer alone, as its own search arranged it, which needn't be the lowest way. What is added can squeeze the spectators into the rest of a small cell, which can cost more than on a wide face at this coverage. Only a metal atom that is added, bare or in a complex, may bond to spectators, and not if one of its ligands is their like. Any other bond to one counts as another species, and so as another step. Whether such a layer would form, or last at a process's temperature, isn't tested here. Each reactant and product is at its lowest found, in a cell of its own with the whole layer. But Ru(CH3)Cp(CO)2* was sought by landing the free molecule, so a lower form may lie behind a barrier. A path may pass through such a form, and the values still count from the given one.", "the_layer_alone_in_rev-vdW-DF2": {"copies_by_their_bonds": {"C to 3 Ru": 7, "C to 1 Ru": 2, "C to 2 Ru": 1}}, "search": "The learned potential PET-MAD began 64 scans, tried tops in 256 further arrangements of the spectators, and refined the lowest. DFT tried 4 of its lowest paths, and a lower one may exist. Moves between sites, of the spectators too, are taken to be faster than the step.", "known_errors": ["Against 15 barriers of small molecules on Ru, Rh, Ir and NiAl, derived from measurements (three are those of functionals that match molecular beams, one of them RPBE), the mean absolute error was 0.41 eV (46% of the mean size) in rev-vdW-DF2, 0.50 (55%) in r²SCAN+rVV10, 0.35 (39%) in optB88-vdW and 0.16 (18%) in RPBE. On average rev-vdW-DF2 put the 7 from the gas 0.56 eV (77%) too low, the 5 splittings on the surface 0.29 eV (31%) too low and the 3 recombinations 0.28 eV (22%) too high. In rev-vdW-DF2, 29 differences between them of over 0.2 eV (0.87 on average) were 58% off, and 86% had the right sign. So rev-vdW-DF2 missed our pass mark (0.2 eV and 25%, with differences under 50% off and 85% right in sign). RPBE met it. Trends between faces are barely tested. No measured case had a halogen, a precursor or a large ligand, or was on Mo or a silicide.", "In all 26 whole reactions that were checked against tabulated enthalpies (of metal halides, carbonyls and RuO₄), all four methods put the way from the gaseous precursor to the film too far uphill, by a mean 1.6 to 1.9 eV a molecule (47% to 57% of the mean size). Their spread doesn't show this error, and how it's shared among the steps is unknown.", "That check is of clean faces. Among spectators only two values were checked, water's binding among O on Ru and CO's barrier to burning among O on Rh (with 0.44 of a layer, against the measured 0.5), and the mean absolute error was 0.18 eV (20% of the mean size) in rev-vdW-DF2, 0.33 (37%) in r²SCAN+rVV10, 0.18 (21%) in optB88-vdW and 0.27 (30%) in RPBE. These are too few for a pass.", "A lower arrangement may exist. A fragment that is no step's reactant has seldom had such a start.", "Of 161 random states and tops on covered faces, a search twice as long from another seed found one lower by over 0.1 eV for 29 (18%), by 1.12 eV at most, and only a higher one for 25. It found one for 1 of the 2 that had none.", "In 14 random cases with no spin in the narrower cells, VASP's r²SCAN+rVV10 gave the saddles' heights over their two ends within 0.008 eV of this program's on average (1.0% of their mean size), and 0.04 eV at worst."], "outcome": "On the lowest proposed path DFT couldn't converge this step's saddle, so the barrier is only an estimate, which may be too high or too low. The top is no stationary point: DFT relaxed it with its reacting coordinates held where PET-MAD's path was highest, and with springs on any other bond within the adsorbate that was about to part. Its distances from the slab were held too, as a first relaxation slid away from that point or was otherwise unsound. ", "top_above_the_reactants_eV": {"clean": {"r²SCAN+rVV10": 0.82, "optB88-vdW": 0.68, "RPBE": 0.8}}, "top_above_the_free_molecule_eV": {"clean": {"r²SCAN+rVV10": -2.52, "optB88-vdW": -1.97, "RPBE": 0.38}}, "in_rev-vdW-DF2": {"apart": {"Ru(CH3)Cp(CO)2*": "Ru to 3 Ru; C to 3 Ru (×2); O to 1 Ru (×2)"}, "at_the_top": {"bonds_to_the_slab_Å": {"Ru1–Ru(s)": [2.48, 2.5, 2.77, 3.15], "C6–Ru(s)": [2.28], "C16–Ru(s)": [2.09], "C18–Ru(s)": [2.11, 2.13, 2.37], "O19–Ru(s)": [2.23]}, "own_bonds_Å": {"Ru1–C2": 2.1, "C6–C8": 1.46, "C8–C10": 1.39, "C10–C12": 1.43, "C6–C14": 1.48, "C12–C14": 1.39, "Ru1–C16": 1.98, "C16–O17": 1.19, "Ru1–C18": 2.04, "C18–O19": 1.26}, "bader_charge_e": -1.14, "bader_charges_e": {"Ru1": 0.52, "C2": -0.19, "C6": -0.2, "C8": -0.05, "C10": -0.05, "C12": -0.04, "C14": -0.12, "C16": 0.66, "O17": -1.11, "C18": 0.35, "O19": -1.07}, "work_function_eV": {"the_layer_alone": 3.97, "with_it": 4.67}, "to_the_nearest_spectators_Å": ["O19–H(l) 2.19", "O17–H(l) 2.21", "H9–H(l) 2.28"]}}, "notes": ["On the clean face, the reactants are still whole on both sides of the saddle, so it only changes how they're bound.", "In RPBE the reactant lies above the free molecule at this structure, so barriers and rates from that state mean little there."], "doubts": ["Some of these results are doubtful; see the notes after them."], "notes_on_the_results": {"doubts": ["On PET-MAD 16 of 112 starts of Ru(CH3)Cp(CO)2* on the clean face broke up, so it may split as it lands. Its state is only the lowest that stayed whole."]}, "run_times": ["a search for a fragment's layers with the learned potential PET-MAD (200 atoms): 6,570 s on 16 vCPUs (AMD EPYC).", "anneals by molecular dynamics, and relaxations with a learned potential, and not DFT (140 atoms): 137 s on one shared H100.", "relaxations with a learned potential, and not DFT (140 atoms): 2 s on one shared H100.", "rev-vdW-DF2 relaxation of a slab in our DFT code, 5 runs (140 atoms): 140 to 515 s each on 16 vCPUs (AMD EPYC, Intel Xeon).", "rev-vdW-DF2 single point on a slab in our DFT code, with a search for lower electronic states, 4 runs (140 to 159 atoms): 186 to 1,279 s each on 16 vCPUs (AMD EPYC, Intel Xeon).", "a search for a fragment's poses with the learned potential PET-MAD (119 atoms): 1,992 s on 16 vCPUs (Intel Xeon).", "a search for a step's saddles with the learned potential PET-MAD, 2 runs (119 to 159 atoms): 4,198 to 12,052 s each on 16 vCPUs (Intel Xeon).", "a search for a fragment's poses among spectators with the learned potential PET-MAD (159 atoms): 2,092 s on 16 vCPUs (Intel Xeon).", "rev-vdW-DF2 search for a saddle and its ends in our DFT code, with the learned potential PET-MAD choosing the steps, 2 runs (159 atoms): 4,993 to 22,352 s each on 16 vCPUs (AMD EPYC, Intel Xeon).", "r²SCAN+rVV10 single point on a slab in our DFT code, with a search for lower electronic states, 2 runs (140 to 159 atoms): 404 to 730 s each on 16 vCPUs (AMD EPYC, Intel Xeon).", "optB88-vdW single point on a slab in our DFT code, with a search for lower electronic states, 2 runs (140 to 159 atoms): 194 to 221 s each on 16 vCPUs (Intel Xeon).", "RPBE single point on a slab in our DFT code, with a search for lower electronic states, 2 runs (140 to 159 atoms): 129 to 143 s each on 16 vCPUs (AMD EPYC, Intel Xeon).", "rev-vdW-DF2 relaxation of a held top in our DFT code, with the learned potential PET-MAD choosing the steps, 2 runs (159 atoms): 143 to 1,036 s each on 16 vCPUs (AMD EPYC, Intel Xeon).", "rev-vdW-DF2 force constants of an adsorbate by finite differences in our DFT code, 4 runs (159 atoms): 1,538 to 1,780 s each on 16 vCPUs (Intel Xeon)."]}